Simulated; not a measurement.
{"formula": "Yb2SI2", "space_group": "R-3m", "property": "effective masses", "method": {"name": "r²SCAN+rVV10 without spin–orbit coupling or phonons, as the bare bands' conductivity masses, averaged over each edge's carriers at 300 K", "program": "The DFT code and BoltzTraP2 26.3.1"}, "notes": ["A carrier's mass is the harmonic mean over directions.", "The distance to the next band is the least at one k-point, among the states within 0.1 eV of the edge.", "Spin–orbit coupling on its heavy atoms can change the masses markedly.", "Spin–orbit coupling splits a degenerate valence top, and can make the holes' density-of-states mass lighter.", "Values are capped at 50 mₑ. A heavier mass is only rough, and the interpolation's noise can make it far too light.", "Coordinates of k are in the reciprocal axes of the conventional cell.", "The remaining notes are on the crystal's structure and ground state.", "r²SCAN binds trivalent Yb too weakly, by about 0.6 eV for each Yb atom beyond its usual error, and divalent YbCl₂ by 0.4, in our tests against measurement.", "r²SCAN puts ytterbium's filled 4f states too high, so the real gap may be much wider than r²SCAN's.", "With spin–orbit coupling a gap in r²SCAN+rVV10 is usually too narrow, so it needn't be nearer the real one than the gap without."], "caution": "Some of these results are doubtful; see the notes after them.", "structure": {"cell": {"a": 4.136, "c": 30.989}, "sites": [["Yb", "6c", 0, 0, 0.3823], ["S", "3a", 0, 0, 0], ["I", "6c", 0, 0, 0.2224]], "relaxed_in": "r²SCAN+rVV10", "starting_structure": "a calculated one from the Alexandria database"}, "values": {"electron_mass_mₑ": 0.54, "electron_masses_by_direction_mₑ": {"in the ab plane": 0.37, "along c": 6.9}, "electron_density_of_states_mass_mₑ": 2.0, "effective_density_of_conduction_states_at_300_K_per_cm3": 7.1e+19, "conduction_bottom_at": "zone-boundary point k = (0.5, 0, 0.5)", "distance_to_the_next_conduction_band_eV": 2.2, "hole_mass_mₑ": 14, "hole_masses_by_direction_mₑ": {"in the ab plane": 9.8, "along c": "over 50"}, "hole_density_of_states_mass_mₑ": 15, "effective_density_of_valence_states_at_300_K_per_cm3": 1.5e+21, "valence_top_at": "Γ", "distance_to_the_next_valence_band_eV": 0.0}, "ground_state": {"method": "r²SCAN+rVV10", "program": "dft", "energy_above_hull_meV_per_atom": 44, "magnetic_order": "none"}, "notes_on_the_results": {"notes": ["Holes, whose edge lies at Γ: 9.82 mₑ in the ab plane and 91 along c, with a harmonic mean of 14.0. Their density-of-states mass, with all bands and valleys, is 15.5 mₑ. Two bands meet at the edge, to within 5 meV.", "The gap of these bands, 0.12 eV, is well under HSE06's, 1.76, so their edges may be other states than the real ones, or have other shapes.", "r²SCAN+rVV10 puts ytterbium's filled 4f states too high, so the holes here may be theirs where a real crystal's aren't.", "The remaining notes are on the crystal's structure and ground state.", "Spin–orbit coupling takes the ground state's density of states at the Fermi level from 0.00 to 4.45 per eV per atom."], "on_the_method": {"known_error": "We have no test on bands as narrow as its holes', whose masses depend strongly on the functional, and whose real carriers often hop as small polarons."}}, "run_times": {"this_property": ["r²SCAN+rVV10 single point with band energies, 3 runs (5 atoms, 169 k-points): from 11 s (bands at 49 k-points) to 24 s (bands at 174 k-points) on 4 vCPUs (Intel Xeon), summing to 57 s.", "r²SCAN+rVV10 single point with band energies, 3 runs (5 atoms, 169 k-points): from 11 s (bands at 252 k-points) to 22 s (bands at 320 k-points) on 16 vCPUs (Intel Xeon), summing to 48 s.", "BoltzTraP2, band interpolation and Boltzmann transport (5 atoms, 15 bands, 604 irreducible k-points): 40 s on 4 vCPUs (Intel Xeon).", "Together these used 19 vCPU-minutes."]}}